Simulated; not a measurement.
{"formula": "CoP", "space_group": "Pnma", "property": "the elastic constants, and the bulk, shear and Young's moduli", "method": {"name": "small strains, starting from the crystal as relaxed in r²SCAN", "program": "VASP 6.6.1", "run_in": "r²SCAN", "as_run": ["VASP strained the relaxed crystal, in r²SCAN."], "in_general": "The cell is strained slightly along each independent direction, its atoms are relaxed, and the elastic constants are read from the stresses, in the ground state's own method and magnetic order. The moduli are Hill's means for a dense polycrystal at 0 K. They say how a perfect crystal gives at first, and nothing of when it yields or breaks. Our DFT code, VASP or ABINIT gives the forces and stresses, and our own scripts fit the constants to them. Outside our DFT code they also relax the atoms, and they correct VASP's stress for its cutoff."}, "notes": ["VASP strained the relaxed crystal, in r²SCAN."], "structure": {"cell": {"a": 5.001, "b": 3.259, "c": 5.544}, "sites": [["Co", "4c", -0.0015, 0.25, 0.2014], ["P", "4c", 0.1922, 0.25, 0.581]], "relaxed_in": "r²SCAN", "starting_structure": "a measured one from the Crystallography Open Database"}, "values": {"bulk_modulus_in_GPa": 206, "shear_modulus_in_GPa": 119, "Young's_modulus_in_GPa": 298}, "notes_on_the_results": {"notes": ["Elastic constants in GPa (atoms relaxed under strains of about 2%, x along a and y in the plane of a and b): C₁₁ = 382, C₁₂ = 125, C₁₃ = 124, C₂₂ = 335, C₂₃ = 147, C₃₃ = 347, C₄₄ = 110, C₅₅ = 144, C₆₆ = 121.", "A polycrystal, by Hill's mean: bulk modulus 206 GPa, shear modulus 119 GPa, Young's modulus 298 GPa, Poisson's ratio 0.26."]}, "run_times": {"this_calculation": ["The learned potential PET-OMat, finite-difference Hessian to precondition DFT's relaxation, 7 runs (8 atoms): 11 to 17 s each on 4 vCPUs (AMD EPYC), summing to 88 s.", "VASP, r²SCAN relaxation in a fixed cell for the elastic constants, 7 runs (8 atoms, 3,528 k-points, spin-polarised): from 35 min (2 steps) to 2.4 h (4 steps) on 32 vCPUs, summing to 10 h.", "Together these used 324 vCPU-hours."]}}